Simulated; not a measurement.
{"formula": "MgCu", "space_group": "Pm-3m", "property": "Bader charges", "method": {"name": "r²SCAN, with Bader's analysis of the density", "program": "our DFT code", "known_error": "In our tests on over 100 crystals, our DFT code's and VASP's mean charges of an element differed by 0.01 e in the median, and by about 0.3 e at most, in perchlorates, where our DFT code's match a calculation with all the electrons."}, "notes": ["A Bader charge is not an oxidation state: in a salt it's usually smaller, and in an alloy it also counts how the atoms share the space.", "Our own script averages the atoms' charges, and gives any maximum of the density on a bond between two like atoms of a non-metal or metalloid to those atoms.", "Electrons between the atoms, as in an electride, count as an atom's unless the density has a maximum there."], "caution": "The crystal's structure or ground state is in some doubt; see the notes after the results.", "values": {"mean_charges_e": {"Mg": 1.55, "Cu": -1.55}, "mean_basin_volumes_Å3": {"Mg": 5.8, "Cu": 24.5}}, "structure": {"cell": {"a": 3.119}, "sites": [["Mg", "1a", 0, 0, 0], ["Cu", "1b", 0.5, 0.5, 0.5]], "relaxed_in": "r²SCAN", "starting_structure": "a calculated one from the Open Quantum Materials Database"}, "ground_state": {"method": "r²SCAN", "program": "our DFT code", "energy_above_hull_meV_per_atom": 50, "magnetic_order": "none"}, "notes_on_the_results": {"notes": ["The remaining notes are on the crystal's structure and ground state.", "The crystal's relaxation began in space group Pmma with 4 atoms in the primitive cell, and ended within 0.03 Å of the higher symmetry of space group Pm-3m.", "Learned potentials relaxed some other structures of this formula and put them higher, and DFT didn't calculate them, so one may still be lower."]}, "run_times": {"this_property": ["Our DFT code, r²SCAN single point with Bader charges (2 atoms, 6,912 k-points): 4 s on 4 vCPUs (AMD EPYC)."]}}